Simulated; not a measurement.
{"property": "core-level binding energies and their shifts (XPS)", "surface": "amorphous Al₂O₃ with 7.2 OH per nm²", "species": "SiH2 (silylene), after a reaction on the surface. It has become H3OSi (with OH from the slab, bonded to the surface's Al). Within the slab 1 Al–O bond opened.", "structure_from": "r²SCAN+rVV10 in our DFT code relaxed it, after a search with a learned potential. That search was for the whole adsorbate and met this product on the way, so other products may lie lower, and the barrier to it wasn't calculated. In that functional it lies at -2.37 eV from the clean slab and the free adsorbate.", "series": ["Core levels of the products of the adsorption of SiHx on amorphous Al₂O₃ with 7.2 OH per nm², changing the number of H", "Core levels of the products of the adsorption of SiH2 on hydroxylated amorphous oxides, changing the oxide"], "slab": "The slab was cut from a glass that the learned potential PET-MAD-S 1.6 quenched from the melt, and that r²SCAN+rVV10 relaxed to zero stress. Its lower part is held, and carries three split water molecules. That potential placed the water, and annealed the slab, and r²SCAN+rVV10 then chose among several forms. Here its cell has 36 Al, 61 O, 16 H and Si in all, on 1.11 nm², which makes 0.90 of the added species per nm². This is one patch of 1.1 nm² of one glass, whose sites differ from each other and from other patches'. The clean face is metastable, as a rearranged form of a slab of 111 atoms lies about 1.0 eV lower in r²SCAN+rVV10.", "definition": "A binding energy is the energy that takes one electron out of that atom's core shell, with the other electrons relaxed and the nuclei held, as in the main line of an X-ray photoelectron spectrum (XPS). It counts from the clean face's vacuum level, with the substrate's own lines held where they are on the clean face, as spectra are aligned in practice. A measured spectrum counts from the sample's Fermi level, and so lies several eV lower, so it's the distances between the lines here, the substrate's included, that compare with one. A shift is this line less the other, so that a positive one is a higher binding energy. Its initial-state part is the change in the depth of the shell's Kohn–Sham level without a hole, and its final-state part is the rest, which is negative where the hole is better screened. Satellites, multiplets and vibrations are left out.", "method": "Plane-wave PAW DFT in VASP 6.6.1, in r²SCAN, HSE06 and PBEsol, all on that one structure, with a cutoff of 450 eV, real-space projectors, Gaussian smearing of 0.05 eV, the Γ point, and the Coulomb kernel cut off across the vacuum. The PAW files are Al_GW, O, H and Si_GW. Each energy is the difference of two self-consistent total energies, with and without the hole (ΔSCF). The hole is spherical and has no spin, and the rest of the core is frozen. The runs have no spin. The electron leaves the slab. Our own classical correction turns the thin slab, with a hole in every cell, into a thick solid with one hole. It treats the hole as a charge in a layered dielectric (after Komsa and Pasquarello, Phys. Rev. Lett. 110, 095505, 2013), whose permittivity is the slab's own answer to a field in r²SCAN. With a hole the bands' fillings are held, with few or no empty bands, so VASP's warnings of too few bands and of their order are expected. The energy is minimised until a step gains under 3 meV, or for at most 16 steps (twice, if those still gain over 30), in PBEsol from the ground state's orbitals, and then in each other functional from the last one's. That aims at the state which grows out of the ground state, though where the hole pulls an empty level down, electrons can drift into it. Charges are Bader's, from critic2, and count the hole's own. They're only a rough guide to a shift, since a hole makes its atom's basin swell, and the border between two atoms of one element moves easily. So a species' gain of Bader electrons overstates what the hole draws from the slab, most of all where its atom is bonded to the surface. A bond here is a distance within about 0.4 Å of the sum of two covalent radii. For H that is 0.3 Å, so a line's fragment may be named without an H that bridges to the surface.", "scale": "The calculation gives only differences, so each functional is made to match one measured line of each element, which no shift depends on: Si 2p3/2 at 107.1 eV in SiH4 gas (our estimate from the 107.3 eV that Ozaki et al., 2016 give for Si 2p, which we take for the doublet's centre); Al 2p3/2 at 72.7 eV from the Fermi level in aluminium (as given by Preobrajenski et al., 2021), with HSE06 made to match r²SCAN on AlCl3 gas instead; O 1s at 539.9 eV in H2O gas (as given by Ozaki et al., 2016). ", "known_errors": "Our lab check was on OH, water and small molecules on oxides, half of them on TiO₂. r²SCAN missed 14 measured shifts between two lines of one element in one sample by 0.30 eV on average, or 11% of their mean size (HSE06 by 0.31 eV and PBEsol by 0.29 eV), and by 1.1 at most, and had the right sign in 14 of the 14 of 0.2 eV or more. It missed 4 distances between lines of unlike elements by 0.34 eV on average, or 0.16% (HSE06 by 0.26 eV and PBEsol by 0.53 eV), and by 0.5 at most. That met our own marks. It had no case like this one, with such a species on this sort of substrate, so these values' errors may be larger. The scale of Al is set in a metallic crystal, and carries over to other materials less well. On such scales r²SCAN's binding energies of gases were off from measurements by -0.1 to +0.1 eV for Sn, -1.2 to -0.3 eV for Ti, -1.1 to -0.3 eV for Cr, +0.3 to +0.4 eV for Fe and +0.2 to +0.9 eV for Co (at most 0.3%), and no other element was tested. A distance between such a line and another element's has that error too, and shifts between like compounds should be surer. On the molecules by which we chose the PAW files, r²SCAN's shifts differed on average from those of all-electron PySCF, whose whole core relaxes, by 0.18 eV for Si (7%; 6 molecules; 0.11 eV in the final-state part alone), 0.15 eV for Al (6%; 6 molecules; 0.09 eV in the final-state part alone) and 0.03 eV for O (2%; 8 molecules; 0.05 eV in the final-state part alone). In tests on a few insulators and semiconductors, a line moved by 0.03 eV on average and 0.16 at most with the holes twice as far apart, at the same coverage (21 holes, in PBEsol); by 0.03 eV on average and 0.10 at most with a thicker slab (9 holes, in PBEsol); by 0.01 eV on average and 0.08 at most with a finer k-mesh (15 holes, in PBEsol); by 0.03 eV on average and 0.13 at most with a cutoff of 600 eV and exact projectors (9 holes, in r²SCAN). Between our thin slabs of one compound, the distance of the substrate's own lines from each other varies by up to about 0.4 eV (0.7 in SrTiO₃). No shift of a surface species from a free molecule was checked against measurements, and such a one also has the error of the face's vacuum level. The lines are for this coverage, and include the field of the species in the other cells. In three PBEsol tests outside metals, a quarter of the coverage moved a line by 0.14 to 0.37 eV, or 14 to 27% of the species' change to the vacuum level. A line also depends on its structure: bonds 0.02 Å shorter moved one molecule's Hf 4f by 0.22 eV.", "substrate": {"about": "Its own lines are of a hole on one atom near the clean slab's middle, which is only 5 Å under its outermost atoms, moved by their initial-state shifts to the mean of that element's atoms there.", "binding_energy_eV": {"Al 2p3/2": {"r²SCAN": 79.2, "HSE06": 79.16, "PBEsol": 78.93}, "O 1s": {"r²SCAN": 536.03, "HSE06": 535.99, "PBEsol": 536.04}}, "standard_deviation_of_those_atoms'_levels_in_r²SCAN_eV": {"Al": 0.38, "O": 0.44}, "electronic_permittivity_in_the_slab's_middle_in_r²SCAN": 2.8, "change_of_the_vacuum_level_from_the_clean_face's_in_r²SCAN_eV": -0.17}, "lines": [{"line": "Si 2p3/2", "atom": "Si1", "which_is": "Si in SiH2, bonded to 2 H, and to O and Al of the surface", "atoms_like_it_with_itself": 1, "bond_lengths_ang": {"H": [1.49, 1.51], "surface O": [1.7], "surface Al": [2.46]}, "height_over_the_clean_face's_outermost_heavy_atom_ang": 0.0, "binding_energy_eV": {"r²SCAN": 105.44, "HSE06": 105.51, "PBEsol": 105.42}, "shifts": [{"from": "free SiH2's Si bonded to 2 H", "eV": {"r²SCAN": -2.85, "HSE06": -2.8, "PBEsol": -3.0}, "initial-state_part_in_r²SCAN_eV": -0.98, "final-state_part_in_r²SCAN_eV": -1.87}], "in_r²SCAN": {"bader_charge_without_and_with_the_hole_e": [1.48, 1.21], "species'_gain_of_bader_electrons_with_the_hole": 0.41, "correction_for_the_hole's_images_already_included_eV": 2.94}}, {"line": "Al 2p3/2", "atom": "Al2", "which_is": "surface Al bonded to 4 O, and to Si of the species", "atoms_like_it_with_itself": 1, "bond_lengths_ang": {"O": [1.77, 1.86, 1.9, 2.17], "species Si": [2.46]}, "height_over_the_clean_face's_outermost_heavy_atom_ang": -1.4, "binding_energy_eV": {"r²SCAN": 79.22, "HSE06": 79.22, "PBEsol": 79.03}, "shifts": [{"from": "the substrate's own line", "eV": {"r²SCAN": 0.02, "HSE06": 0.06, "PBEsol": 0.09}, "initial-state_part_in_r²SCAN_eV": 0.15, "final-state_part_in_r²SCAN_eV": -0.13}], "in_r²SCAN": {"bader_charge_without_and_with_the_hole_e": [2.36, 2.01], "correction_for_the_hole's_images_already_included_eV": 2.78}}, {"line": "O 1s", "atom": "O3", "which_is": "surface O bonded to H, and to Si of the species", "atoms_like_it_with_itself": 1, "bond_lengths_ang": {"H": [0.97], "species Si": [1.7]}, "hydrogen_bonds": ["donated to O, 2.14 Å from the H"], "height_over_the_clean_face's_outermost_heavy_atom_ang": -1.2, "binding_energy_eV": {"r²SCAN": 537.08, "HSE06": 537.02, "PBEsol": 537.02}, "shifts": [{"from": "the substrate's own line", "eV": {"r²SCAN": 1.05, "HSE06": 1.03, "PBEsol": 0.98}, "initial-state_part_in_r²SCAN_eV": 0.55, "final-state_part_in_r²SCAN_eV": 0.5}], "in_r²SCAN": {"bader_charge_without_and_with_the_hole_e": [-1.49, -0.89], "correction_for_the_hole's_images_already_included_eV": 2.84}}], "agreement_of_the_functionals": {"shifts_whose_sign_they_agree_on": 2, "shifts_whose_sign_they_disagree_on": 0, "other_shifts_within_0.1_eV_of_zero_in_one_or_more": 1, "their_mean_span": "0.11 eV, or 8% of the shifts' mean size"}, "clean_face's_top_atoms'_binding_energies_in_r²SCAN_eV": ["O bonded to H and 2 Al, 1.3 Å deep: 537.32", "O bonded to H and 2 Al, 2.4 Å deep: 537.54", "Al bonded to 5 O, 1.4 Å deep: 79.40", "Al bonded to 5 O, 3.2 Å deep: 79.84", "O bonded to H and Al, 0.0 Å deep: 536.31", "O bonded to H and Al, 0.5 Å deep: 537.19", "O bonded to H and 3 Al, 2.9 Å deep: 537.35", "Al bonded to 6 O, 2.8 Å deep: 79.67", "O bonded to 3 Al, 2.8 Å deep: 535.97", "O bonded to 3 Al, 2.8 Å deep: 536.76", "Al bonded to 4 O, 3.0 Å deep: 79.31", "O bonded to 2 Al, 2.5 Å deep: 535.84"], "structure": {"about": "In Å, with z along the outward normal. The atoms with lines are numbered, and the rest of the species and the slab's nearest atoms follow.", "cell_ang": [[10.363, 0.0, 0.0], [-0.074, 10.699, 0.0], [0.0, 0.0, 23.0]], "atoms": ["Si1 0.00 0.00 0.00", "Al2 -1.84 0.69 -1.47", "O3 0.89 -0.81 -1.20", "H 0.93 0.89 0.76", "H -0.38 -1.06 1.00", "H 1.32 -1.64 -0.94", "O -2.37 2.32 -1.94", "O -1.69 -0.87 -2.47", "O -3.38 -0.26 -0.88", "O -0.35 1.11 -2.99", "H -1.99 -2.80 0.28", "Al -0.20 -0.62 -3.54", "H -4.16 0.03 -0.41", "H 0.59 1.46 -2.67", "Al -2.90 -1.85 -1.67", "Al -1.36 2.54 -3.52", "O 1.68 -0.37 -4.04", "H 3.39 -2.43 -1.50", "O 0.32 -2.30 -3.77", "O 2.20 -3.57 -0.68", "O -3.36 1.33 -4.13", "H 0.08 -3.90 -1.45", "O -2.35 -3.08 -0.57", "O 1.98 1.95 -2.52", "O 3.39 -2.56 -2.46", "Al 2.84 0.78 -3.48", "Al -3.39 3.82 -2.22"]}, "run_times": ["the ground state of a slab in VASP, in PBEsol and then r²SCAN and then HSE06, with its answer to a field (114 atoms): 755 s on 16 vCPUs (AMD EPYC).", "a core hole of a slab in VASP, in PBEsol and then r²SCAN and then HSE06, 3 runs (114 atoms): 344 to 428 s each on 16 vCPUs (AMD EPYC, Intel Xeon)."]}